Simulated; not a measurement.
{"material": "amorphous La₂Hf₂O₇", "defect": "Ce in place of Hf", "method": "These results are calculated by density functional theory, in the hybrid HSE06 unless a key names another functional. The film is modelled by 6 periodic cells, with no surface, which were chosen from 8 for a low energy and a wide gap. First the learned potential PET-MAD-S 1.6 quenched them from the melt at about 80 K/ps, with springs to keep hot anions from pairing. r²SCAN then aged each by keeping whichever of over 100 local disturbances lowered it, and r²SCAN+rVV10 relaxed it to zero stress. Plain r²SCAN then relaxed its atoms once more. Each site is a random Hf atom of a cell. The film only relaxes about the defect, and isn't melted or annealed with it, so an impurity that was there during growth may be bonded otherwise. Our plane-wave PAW DFT code relaxed each charge at fixed volume and spin, first in r²SCAN (500 eV) from distorted starts and from the neighbouring charges' structures, and then in HSE06 (450 eV) from the best of those, at Γ. Spin–orbit coupling and zero-point motion are left out. Charged cells have Kumagai and Oba's correction, and vertical levels that of Gake et al., both in our own code, with the film's dielectric constants from perturbation theory in r²SCAN, at Γ in one to three of its cells.", "known_error": "In our tests, mostly on vacancies, H and main-group guests in oxides and nitrides, a site's thermodynamic level in HSE06 moved by 0.05 eV in VASP at the same structures (root mean square), by 0.2 in a cell four times as large, and by 0.2 with 60% more starts, which moved a mean of six sites by 0.1. Most hardly moved, and a few by 1 eV or more. Those starts moved HSE06's vertical levels by 0.4 eV, and formation energies in both HSE06 and r²SCAN by 0.2, apart from two sites in Si₃N₄. Where we compared them, HSE06's gaps of such cells lay from about 1.5 eV under measured ones (SiO₂ and AlN) to about 1 over (Nb₂O₅), so whether a level near an edge is in a real film's gap isn't settled.", "check_against_measurements": "In HSE06, eleven vertical levels in amorphous oxides were 0.9 eV from measured absorption, photoemission and detrapping energies (root mean square), which misses our bar of 0.6, though an absorption also has the attraction that these leave out. The error in a change was 1.2 eV, against 2.1 for predicting none. HSE06's thermodynamic levels in two silicate glasses failed against redox potentials in melts: under 80% of pairs were in order, and changes were worse than predicting none. A melt compensates each charge and these cells don't, and the errors follow the defect's charge, by about 1 eV for each unit.", "definitions": "A level is the Fermi level at which two relaxed charges are equal in energy, whatever barrier lies between them. A vertical level keeps the atoms of its first charge, and has no attraction between electron and hole. Each method's edges are its own highest filled and lowest empty levels of the same cell with nothing added. They can be tail states, and they and the film's own traps can lie on the miscoordinated atoms that a fast quench leaves. U is the level at which a charge gains an electron less that at which it loses one. It is given only at sites where every carrier is on or beside the defect, and the spin on the Ce changes in both steps with no bond between anions made or broken, so its mean needn't be the difference of the mean levels. A carrier counts as spread if under about half of it lies in a sphere of 15 atoms' volume. So small a cell can't hold a shallow, hydrogen-like state. A state with no unpaired electron is spin-restricted. Each method has its own state of each charge, which is the lowest that it found, except that one with a spread carrier has to be 0.7 eV lower to count, and one with a carrier trapped elsewhere 0.5 eV. Charges that weren't tried can be lower, as the film itself can trap further carriers. A bond is any contact within 0.45 Å of the covalent radii's sum that no third atom bridges at over 80°. Formation energies have the Fermi level at the method's own valence edge, and exchange atoms with fcc Ce and hcp Hf. They leave out what the glass itself gained, where undoing the defect shows a gain. If the Ce held all the change, its formal valence would be the charge plus 4. An atom's spin or share is that in its Voronoi cell.", "charges_tried": ["+1", "0", "−1"], "site": "3 of 6", "place_angstrom": [4.3, 4.86, 4.51], "bonds_of_the_Hf_that_was_there_in_r2scan": "O at 1.93, O at 1.96, O at 1.98, O at 2.06, O at 2.19 Å", "the_host_cells_atoms_by_number_of_bonds_in_r2scan": {"Hf": {"5": 3, "6": 16, "7": 1}, "La": {"5": 1, "6": 3, "7": 7, "8": 8, "9": 1}, "O": {"3": 20, "4": 47, "5": 3}}, "structure_before_relaxing_made_from_the_r2scan_host": {"lattice_angstrom": [[11.878, 0.213, 0.035], [0.215, 11.761, 0.107], [0.031, 0.102, 11.601]], "positions_angstrom": {"Hf1": [8.32, 0.22, 1.72], "Hf2": [8.9, 5.42, 9.93], "Hf3": [9.6, 3.2, 1.26], "Hf4": [8.86, 8.99, 3.37], "Hf5": [3.09, 10.81, 6.84], "Hf6": [11.25, 7.83, 5.2], "Hf7": [8.63, 0.11, 5.78], "Hf8": [8.34, 3.37, 7.38], "Hf9": [8.2, 1.29, 10.08], "Hf10": [3.01, 11.13, 1.53], "Hf11": [10.87, 5.51, 7.36], "Hf12": [6.69, 7.65, 9.82], "Hf13": [4.72, 1.98, 1.8], "Hf14": [6.96, 2.97, 3.93], "Hf15": [0.87, 2.73, 1.65], "Hf16": [2.46, 3.64, 7.59], "Hf17": [12.36, 8.85, 8.2], "Hf18": [5.81, 8.55, 2.03], "Hf19": [3.46, 4.99, 1.31], "La20": [11.92, 11.23, 11.11], "La21": [5.7, 1.19, 7.35], "La22": [5.98, 11.13, 4.28], "La23": [7.05, 5.65, 1.49], "La24": [11.6, 6.52, 1.8], "La25": [3.09, 8.28, 11.35], "La26": [5.18, 4.05, 9.68], "La27": [0.02, 12.08, 7.2], "La28": [9.1, 9.24, 11.42], "La29": [11.3, 2.83, 9.51], "La30": [7.27, 6.34, 5.54], "La31": [2.79, 1.07, 9.82], "La32": [2.66, 8.25, 4.17], "La33": [1.42, 5.57, 10.1], "La34": [-1.32, 3.19, 4.52], "La35": [8.71, 8.99, 7.62], "La36": [4.11, 7.35, 7.68], "La37": [5.72, 10.82, 10.55], "La38": [2.62, 1.7, 4.64], "La39": [11.44, -0.19, 3.33], "O40": [7.03, 1.4, 5.2], "O41": [1.76, 3.27, 9.64], "O42": [10.84, 7.6, 7.4], "O43": [2.39, 10.52, -0.37], "O44": [8.33, 1.93, 0.34], "O45": [7.36, 10.03, 2.22], "O46": [9.73, 1.57, 2.54], "O47": [10.02, 0.65, 9.77], "O48": [0.94, 5.0, 7.61], "O49": [10.21, 10.87, 1.39], "O50": [0.65, 0.71, 9.46], "O51": [1.02, 7.27, 0.22], "O52": [3.57, 5.73, 11.05], "O53": [6.6, 7.38, 7.77], "O54": [8.24, 3.83, 5.38], "O55": [6.61, 1.35, 2.47], "O56": [8.28, 1.33, 7.6], "O57": [9.63, 7.95, 1.83], "O58": [4.84, 8.41, 9.79], "O59": [9.13, 5.0, 0.32], "O60": [3.68, 9.11, 6.22], "O61": [1.93, 9.9, 2.62], "O62": [4.82, 9.22, 3.61], "O63": [3.64, 5.18, 8.39], "O64": [3.09, 3.83, 5.69], "O65": [1.45, 10.37, 8.0], "O66": [6.83, 5.65, 10.36], "O67": [10.8, 9.4, 4.0], "O68": [7.43, 9.58, 9.54], "O69": [8.7, 3.3, 9.53], "O70": [5.19, 3.88, 1.0], "O71": [4.59, 9.8, 0.91], "O72": [10.36, 1.11, 5.24], "O73": [10.9, 5.29, 9.55], "O74": [10.77, 5.75, 5.37], "O75": [11.31, 2.68, 0.22], "O76": [8.23, 3.85, 2.61], "O77": [10.13, 10.65, 6.89], "O78": [1.21, 0.68, 1.27], "O79": [7.32, 10.61, 6.35], "O80": [3.87, 0.41, 2.86], "O81": [4.89, 2.86, 3.86], "O82": [4.78, 6.4, 5.62], "O83": [0.61, 7.05, 3.71], "O84": [8.97, 8.03, 5.23], "O85": [11.13, 9.45, 9.7], "O86": [3.12, 5.68, 3.22], "O87": [3.99, 2.48, 8.36], "O88": [1.44, 4.62, 0.89], "O89": [6.41, 3.6, 7.66], "O90": [7.94, 11.42, 11.49], "O91": [1.64, 11.42, 5.45], "O92": [8.78, 5.41, 7.77], "O93": [8.81, 7.41, 9.81], "O94": [6.26, 4.95, 3.9], "O95": [1.96, 7.69, 9.03], "O96": [2.93, 2.95, 2.04], "O97": [4.73, 6.87, 1.54], "O98": [4.23, 11.32, 8.5], "O99": [11.12, 4.16, 2.37], "O100": [0.59, 2.06, 3.55], "O101": [10.52, 3.43, 7.15], "O102": [0.98, 8.34, 6.09], "O103": [6.22, 1.19, 9.64], "O104": [4.39, 12.73, 11.95], "O105": [6.98, 8.09, 11.87], "O106": [1.58, 1.91, 6.97], "O107": [7.24, 7.52, 3.21], "O108": [8.74, 11.14, 3.92], "O109": [4.19, 0.26, 5.72], "Ce110": [4.3, 4.86, 4.51]}}, "gap_in_hse06_ev": 5.34, "gap_in_r2scan_ev": 4.25, "levels": [{"charges": "+1/0", "above_valence_edge_in_hse06_ev": 0.97, "below_conduction_edge_in_hse06_ev": 4.37, "above_valence_edge_in_r2scan_ev": 0.36, "notes_on_hse06": ["Here the spin changes on the atoms beside the Ce, and hardly on the Ce itself."]}, {"charges": "0/−1", "above_valence_edge_in_hse06_ev": 2.92, "below_conduction_edge_in_hse06_ev": 2.42, "above_valence_edge_in_r2scan_ev": 2.5}], "vertical_levels": [{"from_charge": "+1", "to_charge": "0", "above_valence_edge_in_hse06_ev": 2.65, "below_conduction_edge_in_hse06_ev": 2.7}, {"from_charge": "0", "to_charge": "−1", "above_valence_edge_in_hse06_ev": 4.33, "below_conduction_edge_in_hse06_ev": 1.01}, {"from_charge": "−1", "to_charge": "0", "above_valence_edge_in_hse06_ev": 1.58, "below_conduction_edge_in_hse06_ev": 3.76}], "states_in_hse06": [{"charge": "+1", "unpaired_electrons": 1, "carriers": "on or beside the defect", "lowest_of_the_charges_tried_at_fermi_levels": "below 0.97 eV", "formation_energy_in_r2scan_ev": 0.95, "correction_included_in_hse06_ev": 0.07, "bonds_of_the_added_Ce": "O at 2.03, O at 2.07, O at 2.15, O at 2.31, O at 2.32, O at 3.08 Å", "atoms_with_most_spin": [{"atom": "O86", "spin": 0.57, "from_the_added_atom_angstrom": 2.3, "bonds": "Hf at 2.09, Ce at 2.32, La at 2.88 Å"}, {"atom": "O97", "spin": 0.41, "from_the_added_atom_angstrom": 3.3, "bonds": "Hf at 2.17, Hf at 2.20, La at 2.56, La at 3.11 Å"}], "other_minima": [{"uncorrected_energy_over_this_in_hse06_ev": 0.69, "unpaired_electrons": 1}], "unpaired_electrons_tried_in_either_method": [1], "starts": {"HSE06": 3, "r²SCAN": 9}, "largest_force_ev_per_angstrom": 0.036, "relaxed_positions_of_atoms_that_moved_over_0.15_angstrom": {"Hf19": [3.47, 5.03, 1.16], "La25": [3.01, 8.36, 11.23], "La32": [2.43, 8.67, 4.21], "La39": [11.27, -0.2, 3.33], "O61": [1.75, 10.22, 2.57], "O64": [2.91, 3.88, 5.56], "O78": [1.53, 0.95, 0.87], "O86": [3.05, 6.22, 2.83], "O96": [2.98, 3.14, 2.19], "O97": [4.79, 6.72, 1.64], "O100": [0.6, 1.92, 3.43], "Ce110": [4.23, 4.93, 4.36]}}, {"charge": "0", "unpaired_electrons": 0, "lowest_of_the_charges_tried_at_fermi_levels": "above 0.97 eV and below 2.92 eV", "formation_energy_in_r2scan_ev": 1.31, "bonds_of_the_added_Ce": "O at 2.07, O at 2.09, O at 2.13, O at 2.21, O at 2.40 Å", "unpaired_electrons_tried_in_either_method": [0], "starts": {"HSE06": 2, "r²SCAN": 8}, "largest_force_ev_per_angstrom": 0.03, "relaxed_positions_of_atoms_that_moved_over_0.15_angstrom": {"Hf5": [3.04, 11.02, 6.99], "Hf19": [3.45, 4.98, 1.16], "La24": [11.89, 6.52, 1.97], "La26": [5.18, 4.17, 9.55], "La27": [-0.11, 12.1, 7.35], "La32": [2.39, 8.94, 4.35], "La39": [11.28, -0.18, 3.37], "O60": [3.61, 9.28, 6.39], "O61": [1.71, 10.25, 2.5], "O63": [3.6, 5.16, 8.21], "O64": [2.85, 3.75, 5.57], "O78": [1.51, 0.91, 0.82], "O83": [0.69, 7.28, 3.83], "O86": [2.76, 5.7, 2.91], "O88": [1.44, 4.52, 0.68], "O91": [1.74, 11.21, 5.33], "O97": [4.82, 6.72, 1.61], "O98": [4.25, 11.42, 8.61], "O100": [0.59, 1.92, 3.41], "O102": [0.86, 8.49, 6.2], "O106": [1.82, 1.58, 7.0], "Ce110": [4.1, 4.99, 4.36]}}, {"charge": "−1", "unpaired_electrons": 1, "carriers": "on or beside the defect", "lowest_of_the_charges_tried_at_fermi_levels": "above 2.92 eV", "formation_energy_in_r2scan_ev": 3.81, "correction_included_in_hse06_ev": 0.08, "bonds_of_the_added_Ce": "O at 2.20, O at 2.25, O at 2.31, O at 2.32, O at 2.53 Å", "atoms_with_most_spin": [{"atom": "Ce110", "spin": 0.99}], "unpaired_electrons_tried_in_either_method": [1], "starts": {"HSE06": 1, "r²SCAN": 8}, "largest_force_ev_per_angstrom": 0.02, "relaxed_positions_of_atoms_that_moved_over_0.15_angstrom": {"Hf5": [3.01, 11.08, 7.0], "Hf19": [3.41, 4.97, 1.12], "La24": [12.05, 6.49, 1.99], "La26": [5.17, 4.19, 9.54], "La27": [-0.17, 12.12, 7.39], "La32": [2.38, 8.98, 4.38], "La33": [1.42, 5.61, 9.95], "La39": [11.29, -0.17, 3.39], "O52": [3.6, 5.8, 10.89], "O60": [3.58, 9.32, 6.41], "O61": [1.7, 10.24, 2.47], "O63": [3.59, 5.17, 8.18], "O64": [2.76, 3.73, 5.55], "O65": [1.32, 10.48, 8.06], "O75": [11.25, 2.51, 0.29], "O78": [1.53, 0.91, 0.81], "O82": [4.87, 6.59, 5.62], "O83": [0.7, 7.31, 3.89], "O85": [11.12, 9.52, 9.84], "O86": [2.54, 5.84, 2.65], "O88": [1.44, 4.45, 0.57], "O91": [1.73, 11.22, 5.29], "O97": [4.86, 6.67, 1.67], "O98": [4.25, 11.43, 8.61], "O100": [0.59, 1.91, 3.41], "O102": [0.82, 8.54, 6.22], "O106": [1.84, 1.52, 7.02], "Ce110": [4.01, 5.08, 4.26]}}]}